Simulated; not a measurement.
{"material": "Pm-3m HoRh(110) on Pm-3m MgAg(110)", "family": "joints between two conductors", "design": {"substrate": "MgAg", "film": "HoRh", "fit": 1}, "method": "One abrupt interface between two stoichiometric slabs in vacuum, at 0 K, with the film strained to the substrate. Indices are on the axes of each space group's standard setting. Each crystal was relaxed beforehand in r²SCAN+rVV10 in VASP. The learned potential PET-MAD ranked its faces and endings, and with D3 chose the arrangement, and but for magnetic metals and some other magnets set the film's thinning and inner displacements and each slab's far face, which DFT holds as they are. r²SCAN+rVV10 in our DFT code (PAW, 480 eV, dipole correction) relaxed up to 6 Å on each side of the interface, and the same atoms of each slab alone, for up to three pairs of endings. The values are those of the pair with the highest work of separation less the cost of its two cuts, which is the potential's less what the bare slabs gain in DFT.", "check_against_measurements": {"summary": "The works were compared with published values for 30 pairs. The 6 pairs of solid elements, whose values rest on estimated surface energies, were 0.27 J/m² off (root mean square), but the 24 of a metal on a carbide, nitride or boride, mostly measured as liquid drops and then raised by 28% (the median by which the solid metals' calculated surface energies exceed their liquids' measured surface tensions), were 1.3 J/m² too high on average, and their differences hardly beat predicting none (1.15 against 1.26 J/m²). The work functions of 41 faces, nearly all of elements, were 0.31 eV off, and 0.11 eV too low on average. Works between other compounds, and the distance, are unchecked. About a fifth of the library was added after this comparison: most of its magnets, ordered alloys and semimetals, every crystal of over 24 atoms, and those with Pr, Nd or a noble gas.", "properties": {"work of separation": {"bar": "missed, with an error in a change of 1.18 J/m², against a bar of 0.45 and 1.44 for predicting no change", "least_change_taken_as_resolved": "1.45 J/m²"}, "contact potential": {"bar": "missed, with an error in a change of 0.41 eV, against a bar of 0.30 and 0.82 for predicting no change", "least_change_taken_as_resolved": "0.45 eV"}}}, "known_limit": "Where our DFT code holds a lanthanide's 4f shell in the core, it uses pslibrary's PAW files with an added f projector. That projector was set by agreement with VASP, so a repeat in VASP isn't wholly independent.", "warnings": ["The 4f electrons of Ho are held in the core, as for a trivalent atom, by pslibrary's PAW files with an added f projector that was set by agreement with VASP.", "Nothing tests how far the two crystals would react in time, or whether this interface could be grown. Other faces, endings or oxygen contents can give very different values."], "substrate": {"formula": "MgAg", "space_group": "Pm-3m", "lattice_lengths_A": [3.286, 3.286, 3.286], "face": "(110)", "cells_in_the_ending": 1, "outer_planes_before_relaxing": "MgAg, MgAg at 2.3 Å", "on_the_relaxed_bare_face": "each element's outermost atom lies at a depth of 0.0 Å for Mg and 0.2 Å for Ag", "bare_work_function_eV": 4.12}, "film": {"formula": "HoRh", "space_group": "Pm-3m", "lattice_lengths_A": [3.374, 3.374, 3.374], "face": "(110)", "cells_in_the_ending": 1, "outer_planes_before_relaxing": "HoRh, HoRh at 2.4 Å", "on_the_relaxed_bare_face": "each element's outermost atom lies at a depth of 0.0 Å for Ho and 0.3 Å for Rh", "note": "The lattice lengths are the unstrained crystal's, and the bare levels the strained film's.", "bare_work_function_eV": 3.74}, "fit": "2 cells of HoRh(110) on 2 of MgAg(110), with [1-1-1] along [1-11], in 30.5 Å² and 40 atoms; the film is strained by −2.6% and −2.6% in the plane and +2.9% along its normal", "values": {"work_of_separation_J_per_m2": 2.58, "shortest_distance_across_A": 2.85, "contact_potential_eV": -0.38}, "standard_errors": {}, "definitions": {"work_of_separation_J_per_m2": "The energy to part the interface into two relaxed slabs, with the film still strained.", "shortest_distance_across_A": "The shortest distance between an atom of the substrate and one of the film.", "contact_potential_eV": "The film's work function less the substrate's, on the bare faces that join."}, "search": ["the learned potential PET-MAD, with D3's dispersion, relaxed 32 placings, and has a work of separation of 2.80 J/m² for this one", "MgAg ends, before relaxing and in one cell of its face, in MgAg, MgAg at 2.3 Å", "HoRh ends, before relaxing and in one cell of its face, in HoRh, HoRh at 2.4 Å", "the potential has no spin, and was given Y in place of Ho"], "other_endings": [], "bonding": "shortest distance across 2.85 Å (Rh–Mg, the film's atom first); contacts within 1.17 times their covalent radii and 0.7 Å of both atoms' shortest: Rh–Mg 13.1 per nm² at 2.85 Å, Ho–Ag 13.1 per nm² at 3.05 Å, Ho–Mg 13.1 per nm² at 3.29 Å", "structure": {"cell_A": [[3.286, 4.647, 0.0], [-3.286, 4.647, 0.0], [0.0, 0.0, 35.84]], "symbols": "Mg Ag Mg Ag Mg Ag Mg Ag Mg Ag Mg Ag Mg Ag Mg Ag Mg Ag Mg Ag Ho Rh Ho Rh Ho Rh Ho Rh Ho Rh Ho Rh Ho Rh Ho Rh Ho Rh Ho Rh", "substrate_atoms": 20, "positions_from_the_learned_potential_A": [[-3.28, 4.65, 7.03], [-1.64, 6.97, 7.24], [0.0, 2.32, 9.46], [-1.64, 4.65, 9.38], [0.0, 0.0, 11.72], [1.64, 2.32, 11.72], [0.0, 2.31, 13.99], [-1.64, 4.64, 14.06], [0.0, 9.26, 16.47], [-1.64, 6.94, 16.23], [0.0, 4.65, 7.03], [-1.64, 2.32, 7.24], [0.0, 6.97, 9.46], [1.64, 4.65, 9.38], [-0.0, 4.65, 11.72], [-1.64, 2.32, 11.72], [0.0, 6.97, 13.99], [1.64, 4.64, 14.07], [-0.0, 4.62, 16.47], [1.64, 6.94, 16.23], [-0.0, 6.94, 28.81], [1.64, 4.61, 28.51], [0.0, 9.27, 26.23], [-1.64, 6.94, 26.32], [-0.0, 6.95, 23.76], [1.64, 4.62, 23.76], [-0.0, 9.27, 21.28], [-1.64, 6.95, 21.27], [-0.0, 6.94, 18.82], [1.64, 4.62, 18.76], [-0.0, 2.3, 28.81], [-1.64, 4.61, 28.51], [0.0, 4.62, 26.23], [1.64, 6.94, 26.32], [-0.0, 2.3, 23.76], [-1.64, 4.62, 23.76], [-0.0, 4.62, 21.27], [1.64, 6.94, 21.27], [0.0, 2.3, 18.82], [-1.64, 4.62, 18.75]], "relaxed_positions_A": [[-3.28, 4.65, 7.03], [-1.64, 6.97, 7.24], [0.0, 2.32, 9.46], [-1.64, 4.65, 9.38], [0.0, 0.0, 11.72], [1.64, 2.32, 11.72], [-0.0, 2.32, 14.0], [-1.64, 4.64, 14.08], [0.0, 9.27, 16.48], [-1.64, 6.95, 16.25], [0.0, 4.65, 7.03], [-1.64, 2.32, 7.24], [0.0, 6.97, 9.46], [1.64, 4.65, 9.38], [0.0, 4.65, 11.72], [-1.64, 2.32, 11.72], [0.0, 6.97, 14.0], [1.64, 4.64, 14.08], [-0.0, 4.63, 16.48], [1.64, 6.95, 16.25], [-0.0, 6.95, 28.74], [1.64, 4.62, 28.44], [0.0, 9.27, 26.16], [-1.64, 6.94, 26.25], [-0.0, 6.95, 23.69], [1.64, 4.62, 23.69], [-0.0, 9.27, 21.25], [-1.64, 6.95, 21.23], [0.0, 6.95, 18.81], [1.64, 4.63, 18.81], [-0.0, 2.3, 28.74], [-1.64, 4.62, 28.44], [0.0, 4.62, 26.16], [1.64, 6.94, 26.25], [-0.0, 2.3, 23.69], [-1.64, 4.62, 23.69], [-0.0, 4.63, 21.25], [1.64, 6.95, 21.23], [0.0, 2.3, 18.81], [-1.64, 4.63, 18.81]], "largest_force_eV_per_A": 0.022}, "run_times": ["structure search with the learned potential PET-MAD and D3 (40 atoms): 58 s on 16 vCPUs (Intel Xeon).", "r²SCAN+rVV10 relaxation of a slab in our DFT code, 3 runs (20 to 40 atoms): 20 to 137 s each on 16 vCPUs (AMD EPYC).", "r²SCAN+rVV10 single point of a slab in our DFT code, 3 runs (20 to 40 atoms): 19 to 72 s each on 16 vCPUs (AMD EPYC)."]}